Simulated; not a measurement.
{"formula": "BaCa(BO3)F", "space_group": "Cm", "property": "elastic stiffness", "method": {"name": "r²SCAN, from the stresses under strains of about 1% with the atoms relaxed, at 0 K", "program": "dft", "known_error": "In our tests of r²SCAN on semiconductors and insulators without moments, the bulk modulus was typically 6% from the measured one (167 crystals), and the shear modulus 4%, mostly too high (57)."}, "notes": ["The constants are the independent ones, in Voigt's notation, with x along a and y in the plane of a and b.", "The first three moduli are a polycrystal's, as Hill's means of Reuss's and Voigt's bounds, and they give the sound speeds and the Debye temperature. The hydrostatic bulk modulus is a single crystal's, in the limit of zero pressure. The minimum conductivity is Cahill's estimate of what vibrations alone would carry in the same solid fully disordered, at high temperature, and isn't the crystal's.", "An elastically stable crystal can still have unstable vibrations.", "The remaining notes are on the crystal's structure and ground state.", "The gap in r²SCAN is typically 20 to 30% too narrow, by our tests."], "caution": "Some of these results are doubtful; see the notes after them.", "structure": {"cell": {"a": 8.764, "b": 15.894, "c": 4.416, "beta": 90.69}, "sites": [["Ba", "2a", 0, 0, 0], ["Ba", "4b", 0.0787, 0.3494, 0.9376], ["Ca", "2a", 0.3355, 0, 0.4914], ["Ca", "4b", 0.4087, 0.3056, 0.4378], ["B", "2a", 0.7095, 0, 0.4639], ["B", "4b", 0.2193, 0.1629, 0.4528], ["O", "2a", 0.5913, 0, 0.6677], ["O", "4b", 0.1203, 0.0951, 0.4674], ["O", "4b", 0.1611, 0.244, 0.4467], ["O", "4b", 0.2697, 0.4252, 0.3629], ["O", "4b", 0.3756, 0.1508, 0.4449], ["F", "2a", 0.3105, 0, 0.9903], ["F", "4b", 0.4001, 0.3069, 0.9363]], "relaxed_in": "r²SCAN", "starting_structure": "a calculated one from the Materials Project"}, "values": {"bulk_modulus_GPa": 78.1, "shear_modulus_GPa": 24.3, "young_modulus_GPa": 66.0, "poisson_ratio": 0.36, "elastically_stable": true, "elastic_constants_GPa": {"C11": 124, "C12": 55.0, "C13": 49.3, "C22": 154, "C23": 45.6, "C33": 128, "C44": 25.3, "C55": 32.5, "C66": 6.7, "C15": -1.7, "C25": -1.4, "C35": 0.5, "C46": 1.2}, "density_g_per_cm3": 4.13, "hydrostatic_bulk_modulus_GPa": 77.8, "bulk_modulus_bounds_GPa": [77.8, 78.4], "shear_modulus_bounds_GPa": [18.6, 30.0], "universal_anisotropy_index": 3.1, "bulk_over_shear_modulus": 3.21, "young_moduli_along_x_y_z_GPa": [94.3, 125, 104], "linear_compressibilities_along_x_y_z_per_TPa": [4.67, 3.4, 4.79], "longitudinal_sound_speed_km_per_s": 5.17, "transverse_sound_speed_km_per_s": 2.42, "mean_sound_speed_km_per_s": 2.73, "debye_temperature_K": 332, "minimum_lattice_thermal_conductivity_W_per_m_K": 0.93}, "ground_state": {"method": "r²SCAN", "program": "dft", "energy_above_hull_meV_per_atom": 7, "magnetic_order": "none"}, "notes_on_the_results": {"notes": ["The crystal is so anisotropic that its polycrystal's shear modulus, and what follows from that, is only a rough guide.", "The remaining notes are on the crystal's structure and ground state.", "The crystal's relaxation began in space group P1 with 21 atoms in the primitive cell, and ended within 0.03 Å of the higher symmetry of space group Cm."]}, "run_times": {"this_property": ["r²SCAN relaxation in a fixed cell for the elastic constants, 7 runs (21 atoms, 80 k-points): from 61 s (1 step) to 3.2 min (6 steps) on 4 vCPUs (Intel Xeon), summing to 17 min.", "r²SCAN relaxation in a fixed cell for the elastic constants, 2 runs (21 atoms, 80 k-points, 5 steps): 5 s each on one H100 GPU.", "r²SCAN relaxation in a fixed cell for the elastic constants, 4 runs (21 atoms, 80 k-points): from 24 s to 52 s (both of those: 5 steps) on 16 vCPUs, summing to 2.5 min.", "Together these used 1.8 vCPU-hours and 10 s of an H100."]}}